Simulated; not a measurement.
{"formula": "Zn3GaCr8S16", "space_group": "R3m", "property": "orbital make-up of the electronic states", "method": {"name": "r²SCAN, with Löwdin's projections of the states", "program": "our DFT code", "known_error": "In our tests on 61 crystals, our DFT code and VASP agreed within 0.05 eV on a centre and 1 point on a share nine times in ten, but another choice of orbitals often changes a share by 10 to 60% of itself, and typically moves a centre by 0.1 eV, or by 0.3 for an early metal's d and 0.7 for a metal's p."}, "notes": ["Our DFT code projects the states on free atoms' orbitals, made orthogonal by Löwdin's method, and our own script averages over energy, so counts and shares are approximate.", "A shell's centre is the mean energy of the middle 80% of its filled states, over all its element's atoms, and its marks are the means around their 10% and 90% points. Its count includes its share of the bonds, so a formally empty shell has one too.", "In our tests against measurement (in arXiv:1505.05245 and arXiv:2007.11150), r²SCAN put the d states of Zn and Cd 1.6 to 3.2 eV too high.", "Energies are from the Fermi level, and states are counted down to −17 eV. A shell may have gaps between its marks, so its centre is a mean and needn't be a level. Weight in a distant band can pull a mark far out, and the centre too.", "Densities of states are of both spins, and are converged to about 5%, except beside narrow peaks and in dips. Those at the Fermi level are averaged over about 0.1 eV, so beside a steep edge they take in its tail.", "The rest of the states lies in shells that aren't named, such as most elements' outer s, or in no orbital, as between the atoms. Most metals' empty p shells aren't projected on, so their neighbours' counts and shares take in part of that weight.", "The remaining notes are on the crystal's structure and ground state.", "Without a U, r²SCAN can turn an insulating sulfide or selenide with moments into a metal, as r²SCAN did GaV₄S₈ in our tests, though most such metals had no gap in HSE06 either.", "r²SCAN can give a metal moments that are too large, or that the real one lacks, and can choose the wrong order."], "values": {"filled_shells": {"Zn 3d": {"electrons_per_atom": 10.0, "centre_eV": -8.21, "lower_mark_eV": -8.4, "upper_mark_eV": -7.3}, "Ga 4s": {"electrons_per_atom": 1.0, "centre_eV": -9.26, "lower_mark_eV": -15.3, "upper_mark_eV": -3.4}, "Ga 4p": {"electrons_per_atom": 1.6, "centre_eV": null, "lower_mark_eV": null, "upper_mark_eV": -3.4}, "Cr 3d": {"electrons_per_atom": 4.7, "centre_eV": -3.61, "lower_mark_eV": -6.8, "upper_mark_eV": -2.2}, "S 3p": {"electrons_per_atom": 4.8, "centre_eV": -4.62, "lower_mark_eV": -7.0, "upper_mark_eV": -2.6}}, "states_at_the_fermi_level_per_eV_per_atom": 0.24, "mean_states_per_eV_per_atom_in_ranges_from_the_fermi_level": {"−1.5 to 0 eV": 0.024, "−0.3 to 0 eV": 0.091, "0 to 0.3 eV": 0.39, "0 to 1.5 eV": 0.71}, "shares_at_the_fermi_level_percent": {"Cr 3d": 59, "S 3p": 20, "Ga 4p": 3, "Ga 4s": 2, "the rest": 16}, "states_at_the_fermi_level_per_eV_per_atom_of_its_element": {"Zn 3d": 0.003, "Ga 4s": 0.16, "Ga 4p": 0.2, "Cr 3d": 0.49, "S 3p": 0.083}}, "structure": {"cell": {"a": 7.074, "c": 34.644}, "sites": [["Zn", "3a", 0, 0, 0], ["Zn", "3a", 0, 0, 0.125], ["Zn", "3a", 0, 0, 0.4999], ["Ga", "3a", 0, 0, 0.6248], ["Cr", "3a", 0, 0, 0.3135], ["Cr", "3a", 0, 0, 0.8121], ["Cr", "9b", 0.1654, 0.8346, 0.8954], ["Cr", "9b", 0.1659, 0.8341, 0.3959], ["S", "3a", 0, 0, 0.1924], ["S", "3a", 0, 0, 0.4327], ["S", "3a", 0, 0, 0.6917], ["S", "3a", 0, 0, 0.9327], ["S", "9b", 0.154, 0.846, 0.769], ["S", "9b", 0.1544, 0.8456, 0.2695], ["S", "9b", 0.1791, 0.8209, 0.0225], ["S", "9b", 0.1793, 0.8207, 0.5222]], "relaxed_in": "r²SCAN", "starting_structure": "a guess, made by putting other elements into another crystal's structure, and relaxing or resizing it with learned potentials"}, "ground_state": {"method": "r²SCAN", "program": "our DFT code", "energy_above_hull_meV_per_atom": 8, "magnetic_order": "ferromagnetic"}, "notes_on_the_results": {"notes": ["Part of Ga 4p lies far down, among the s bands, which pull its lower mark down to −14.8 eV, and can pull its centre too, which comes out at −8.21 eV, so neither is given as a value.", "Within 1.5 eV of the Fermi level the density of states, per eV and atom and averaged over about 0.1 eV, is highest (1.02) at +1.10 eV. Unaveraged, it is under 0.002, as in a gap or a very light band, from about −1.64 to −0.99 eV.", "The remaining notes are on the crystal's structure and ground state.", "The ground state's Fermi level lies about 1.0 eV above a gap of about 0.6 eV, with 1 electron between them for every 28 atoms."]}, "run_times": {"this_property": ["Our DFT code, r²SCAN single point with density of states (28 atoms, 6×6×6 k-mesh, 11×11×11 k-mesh for the density of states, spin-polarised): 7.1 min on 16 vCPUs (AMD EPYC)."]}}